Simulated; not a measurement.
{"formula": "Nb5Ru10AlB4", "space_group": "P4/m", "property": "optical response and colour of a metal", "method": {"name": "r²SCAN", "program": "dft", "known_error": "In our tests on 21 metals, its reflectance near 633 nm missed the measured one by 4 percentage points in the median, but by 19 to 28 in copper, TiN and AuAl₂, and in an earlier test by 38 in VN."}, "notes": ["The spectrum is that of independent particles, without local fields or spin–orbit coupling. The free electrons' damping isn't calculated, but taken as 0.1 eV. The transitions between bands are smeared by 0.1 eV, and their lifetimes, which would smooth peaks and dips, are left out.", "A reflectance is a flat surface's at normal incidence, and the colour is that of its mirror reflection in daylight. They and ε are means over polarisations. The film is free-standing and has that mean ε, and the sunlight is AM1.5G. The sphere is far smaller than the wavelength, and a value for a range is a mean over photon energy.", "The lowest plasmon is taken as the first energy at which ε₁ rises through zero with an ε₂ under 2, or under 5 if that zero is sharp."], "values": {"unscreened_plasma_energy_of_free_electrons_eV": 3.18, "least_unscreened_plasma_energy_over_polarisations_eV": 1.99, "polarisation_of_plasmon_and_onset": "along c", "lowest_plasmon_eV": null, "interband_onset_eV": null, "reflectance_percent": {"450 nm": 56, "550 nm": 56, "633 nm": 56, "650 nm": 56}, "permittivity_at_633_nm": {"ε1": 22, "ε2": 29}, "interband_ε2": {"0.5 eV": 30, "0.75 eV": 13, "1 eV": 11, "1.25 eV": 16, "1.5 eV": 23, "2 eV": 29, "3 eV": 30, "5 eV": 15}, "colour_CIELAB": {"L*": 80, "a*": -1, "b*": 0, "C*": 1}, "sunlight_absorbed_by_an_opaque_piece_percent": 46, "daylight_through_a_10_nm_film_percent": 12, "width_of_hyperbolic_range_eV": 0.0, "absorption_of_a_small_sphere_in_water_um2_per_um3": {"400 to 700 nm": 6.5, "700 to 1350 nm": 2.1}, "mean_interband_ε2_from_800_to_2500_nm": 17}, "structure": {"cell": {"a": 9.315, "c": 2.999}, "sites": [["Nb", "1a", 0, 0, 0], ["Nb", "4j", 0.1803, 0.3264, 0], ["Ru", "2f", 0, 0.5, 0.5], ["Ru", "4k", 0.0718, 0.7809, 0.5], ["Ru", "4k", 0.2857, 0.5701, 0.5], ["Al", "1c", 0.5, 0.5, 0], ["B", "4j", 0.1287, 0.6171, 0]], "relaxed_in": "r²SCAN", "starting_structure": "a guess, made by putting other elements into another crystal's structure, and relaxing or resizing it with learned potentials"}, "ground_state": {"method": "r²SCAN", "program": "dft", "energy_above_hull_meV_per_atom": 0, "magnetic_order": "none"}, "notes_on_the_results": {"notes": ["The free electrons' plasma energy is 3.18 eV (2.0 across c and 4.7 along c). The plasmon is given for light polarised along c, where the crystal conducts best. That polarisation's ε₁ first rises through zero at 0.77 eV, but with an ε₂ of 8.5 that is too damped to count as a plasmon. That polarisation has no plasmon up to 24 eV.", "Up to 8 eV, the mean ε₂ of the transitions between bands has a local peak of 32 at 2.4 eV. For light polarised along c, the ε₂ of the transitions between bands is already over 1 at 0.3 eV, the lowest energy that is looked at, so no onset is given.", "Between 0.5 and 5 eV, a small sphere of it in water absorbs with its most prominent peak at 0.75 eV, where its cross-section for each volume is 5.0 μm² per μm³ and ε is −3.0 + 8.8i for the polarisation that absorbs most. By 5 eV that cross-section has risen further, to 36. The sphere's plasmon needs ε₁ near −3.5 and a small ε₂.", "From 3.33 eV to 4.03 eV, ε₁ is negative for one polarisation and positive for another, and that is the widest of several such stretches. But to count as hyperbolic it has to be larger in size than ε₂ in both, and no such range is 0.05 eV wide. Within that stretch it comes nearest at 3.76 eV, where ε is −4.4 + 23i across c and 1.5 + 23i along c."]}, "run_times": {"this_property": ["r²SCAN single point with independent-particle optics (20 atoms, 256 k-points, 281 bands, k·p interpolation between the k-points): 96 s on 16 vCPUs (AMD EPYC)."]}}